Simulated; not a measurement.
{"formula": "Sc2InSi", "space_group": "Amm2", "property": "relaxed structure and formation energy", "method": {"name": "r²SCAN", "program": "dft", "known_error": "On alloys and other crystals with few anions or none in our tests, it missed measured formation enthalpies by 0.05 eV per atom and volumes by 1.5% on average. Its competing phases and elements may have used any of our builds. Put on one zero, their energies agreed within 0.13 meV per atom in nine of ten, but about one magnetic run in fifty ended in another state."}, "notes": ["A learned potential took the relaxation's first steps, and DFT finished it. No distortion of lower symmetry was looked for, except any that an order of spins or orbitals brings, so the crystal may be unstable against one.", "The hull is built from a list of measured and predicted phases of these elements, in the same method. Most of those were relaxed by a learned potential and then loosely by DFT, which in a few left the potential's cell as it was.", "In our tests the cohesive energies of 22 transition metals missed by 0.4 eV per atom on average, and a compound carries its elements' errors in proportion.", "The states at the Fermi level are averaged over about 0.1 eV.", "A label such as Sc1 counts that element's sites, in the structure's order.", "The formation energy is relative to hcp Sc (ferromagnetic in r²SCAN, unlike the real metal; the moments lower that metal by about 40 meV per Sc atom), tetragonal In and diamond Si.", "Our list of phases has no other structure of this formula, so none was compared."], "values": {"formation_energy_eV_per_atom": -0.581, "energy_above_hull_meV_per_atom": 131, "cohesive_energy_eV_per_atom": 4.36, "band_gap_eV": 0.0, "states_at_fermi_level_per_eV_per_atom": 0.66, "unenhanced_sommerfeld_coefficient_mJ_per_K2_per_mol_of_atoms": 1.56, "density_g_per_cm3": 4.56, "volume_Å3_per_atom": 21.2, "magnetic_order": "none", "dimensions_of_bonding": 3, "is_polar": true, "nearest_neighbours_Å": {"In–Si": 2.67, "Sc–Si": 2.79}, "neighbours": {"Sc1": "4 Si at 2.89 Å, 3 In (1 at 2.93 and 2 at 3.08 Å) and 6 Sc (2 at 3.48 and 4 at 3.68 Å)", "Sc2": "3 Si (1 at 2.79 and 2 at 3.18 Å), 4 In at 2.92 Å and 6 Sc (2 at 3.48 and 4 at 3.68 Å)", "In": "2 Si at 2.67 Å and 7 Sc (4 at 2.92, 1 at 2.93 and 2 at 3.08 Å)", "Si": "2 In at 2.67 Å and 7 Sc (1 at 2.79, 4 at 2.89 and 2 at 3.18 Å)"}, "shortest_distances_of_other_pairs_Å": {"In–In": 3.92, "Si–Si": 3.92}, "lowest_mixture_of_other_formulas": [{"formula": "ScIn", "space_group": "P4/mmm", "share_of_atoms": 0.5, "formation_energy_eV_per_atom": -0.556, "structure_is_from": "the Materials Project"}, {"formula": "ScSi", "space_group": "Cmcm", "share_of_atoms": 0.5, "formation_energy_eV_per_atom": -0.87, "structure_is_from": "the Materials Project"}], "energy_above_that_mixture_meV_per_atom": 131}, "structure": {"cell": {"a": 3.925, "b": 4.151, "c": 10.41}, "sites": [["Sc", "2a", 0, 0, 0], ["Sc", "2b", 0.5, 0, 0.2765], ["In", "2a", 0, 0, 0.7188], ["Si", "2b", 0.5, 0, 0.5448]], "relaxed_in": "r²SCAN", "before_relaxation": {"source": "a guess, made by putting other elements into a known structure and scaling its cell", "space_group": "Amm2", "cell": {"a": 3.913, "b": 4.119, "c": 10.411}, "sites": [["Sc", "2a", 0, 0, 0], ["Sc", "2b", 0.5, 0, 0.28], ["In", "2a", 0, 0, 0.7168], ["Si", "2b", 0.5, 0, 0.5583]]}}, "notes_on_the_results": {"notes": ["No lower state came from starting with parallel or opposed spins."]}, "run_times": {"relaxation_and_ground_state": ["The learned potential PET-MAD, first guess at the structure, which DFT may not use (4 atoms): 11 s on 4 vCPUs (Intel Xeon).", "r²SCAN single point, 10 runs: from 5 s (4 atoms, 420 k-points, light settings) to 16 s (4 atoms, 420 k-points, spin-polarised, light settings) on 4 vCPUs (AMD EPYC), summing to 1.8 min.", "r²SCAN single point, 2 runs (8 atoms, spin-polarised, light settings): 10 s (240 k-points) and 12 s (200 k-points) on 16 vCPUs (AMD EPYC).", "r²SCAN relaxation (4 atoms, 480 k-points, 5 steps): 15 s on 4 vCPUs (AMD EPYC).", "r²SCAN relaxation (4 atoms, 2,496 k-points, 5 steps): 22 s on 16 vCPUs (AMD EPYC).", "r²SCAN single point with band energies (4 atoms, 576 k-points, bands at 415 k-points): 21 s on 4 vCPUs (AMD EPYC).", "Together these used 22 vCPU-minutes."]}}